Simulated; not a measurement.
{"formula": "Ba3Lu2IrO9", "space_group": "P-3m1", "property": "electric field gradients and quadrupole couplings", "method": {"name": "r²SCAN", "program": "dft", "known_error": "These runs use the DFT code's usual PAW data, as the ground state did."}, "notes": ["The gradients are for atoms at rest. Vzz is the tensor's principal value of largest size. A coupling is the size of eQVzz/h, for the isotope's tabulated quadrupole moment Q (Stone, IAEA, INDC(NDS)-0833, 2021). A site's number counts its element's sites in the structure's order.", "Spin–orbit coupling is left out, which can move the gradients at and beside Lu and Ir. In our tests it moved some heavy elements' by next to nothing, and Bi's in Bi₂Se₃ by over half.", "The gradients are those of the magnetic state, whose order, uneven filling of the orbitals or slight distortion can give a site a gradient or an asymmetry that the structure's symmetry forbids. Where it makes a site's atoms differ, the largest is given. An NQR line leaves out the hyperfine field of that order, which would split it.", "The gradient at Ir depends on how its open d shell is filled, which spin–orbit coupling, left out here, can change. In our tests on four salts of Fe with nearly degenerate d orbitals, the splittings were mostly 1.6 to 3 times too large.", "The remaining notes are on the crystal's structure and ground state.", "With spin–orbit coupling a gap in r²SCAN is usually too narrow, so it needn't be nearer the real one than the gap without.", "The magnetic orders were compared without spin–orbit coupling, which is strong on Ir, and can change which is lowest.", "r²SCAN can choose the wrong magnetic order, or give one to a crystal that really has none."], "caution": "The crystal's structure or ground state is in some doubt; see the notes after the results.", "structure": {"cell": {"a": 5.952, "c": 7.264}, "sites": [["Ba", "1a", 0, 0, 0], ["Ba", "2d", "1/3", "2/3", 0.3217], ["Lu", "2d", "1/3", "2/3", 0.8326], ["Ir", "1b", 0, 0, 0.5], ["O", "3e", 0.5, 0, 0], ["O", "6i", 0.1545, 0.8455, 0.6517]], "relaxed_in": "r²SCAN", "starting_structure": "a guess, made by putting other elements into another crystal's structure, and relaxing or resizing it with learned potentials"}, "values": {"sites": {"Ba1": {"Vzz_1e21_V_per_m2": 4.41, "asymmetry": 0.01, "isotope": "137Ba", "quadrupole_coupling_size_MHz": 25.2, "highest_NQR_line_MHz": 12.6}, "Ba2": {"Vzz_1e21_V_per_m2": -2.66, "asymmetry": 0.1, "isotope": "137Ba", "quadrupole_coupling_size_MHz": 15.2, "highest_NQR_line_MHz": 7.61}, "Lu": {"Vzz_1e21_V_per_m2": 0.66, "asymmetry": 0.03, "isotope": "175Lu", "quadrupole_coupling_size_MHz": 56.1, "highest_NQR_line_MHz": 12.0}, "Ir": {"Vzz_1e21_V_per_m2": 1.59, "asymmetry": 0.37, "Vzz_axis": "along c", "isotope": "191Ir", "quadrupole_coupling_size_MHz": 31.4, "highest_NQR_line_MHz": 16.1}, "O1": {"Vzz_1e21_V_per_m2": -2.26, "asymmetry": 0.14, "isotope": "17O", "quadrupole_coupling_size_MHz": 1.4, "highest_NQR_line_MHz": 0.419}, "O2": {"Vzz_1e21_V_per_m2": 7.18, "asymmetry": 0.02, "isotope": "17O", "quadrupole_coupling_size_MHz": 4.44, "highest_NQR_line_MHz": 1.33}}}, "ground_state": {"method": "r²SCAN", "program": "dft", "energy_above_hull_meV_per_atom": 0, "magnetic_order": "antiferromagnetic"}, "notes_on_the_results": {"notes": ["By Löwdin's projections in the DFT code, Ir's d orbitals hold 6.54 electrons, and dxy + dx²−y² − (dxz + dyz)/2 − dz² is −0.02, with z along the axis of Vzz. These counts move charge from anions to cations, so they compare only between sites with like neighbours, and to about 0.03 electron. A positive imbalance makes Vzz more positive, but uneven p orbitals, which aren't counted, often outweigh it.", "The gradient at Ir is less sure than the known error says.", "The remaining notes are on the crystal's structure and ground state.", "The ground state's band edges weren't searched for again with spin–orbit coupling, so its gap with that may be too wide.", "Without a U, the gap in r²SCAN of a compound with moments on an open d shell can be several times too narrow."]}, "run_times": {"this_property": ["r²SCAN single point with electric field gradients (30 atoms, 90 k-points, spin-polarised): 21 s on 16 vCPUs (Intel Xeon).", "r²SCAN single point (30 atoms, 90 k-points, spin-polarised): 45 s on 16 vCPUs (AMD EPYC).", "Together these used 18 vCPU-minutes."]}}